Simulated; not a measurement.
{"formula": "Y5Au4Zn", "space_group": "P4/mmm", "property": "relaxed structure and formation energy", "method": {"name": "r²SCAN", "program": "our DFT code", "known_error": "On alloys and other crystals with few anions or none in our tests, it missed measured formation enthalpies by 0.05 eV per atom and volumes by 1.5% on average. Its competing phases and elements may have used any of our builds. Put on one zero, their energies agreed within 0.13 meV per atom in nine of ten, but about one magnetic run in fifty ended in another state."}, "notes": ["A learned potential took the relaxation's first steps, and DFT finished it. No distortion of lower symmetry was looked for, except any that an order of spins or orbitals brings, so the crystal may be unstable against one.", "The values with spin–orbit coupling rest on a further run, with no atom moved. All the others leave it out. In our tests on six compounds, our DFT code and VASP differed by 0.01 eV per atom on average in the coupling's effect on the formation energy.", "The hull is built from a list of measured and predicted phases of these elements, in the same method. Most of those were relaxed by a learned potential and then loosely by DFT, which in a few left the potential's cell as it was.", "In our tests the cohesive energies of 22 transition metals missed by 0.4 eV per atom on average, and a compound carries its elements' errors in proportion.", "The states at the Fermi level are averaged over about 0.1 eV.", "A label such as Y1 counts that element's sites, in the structure's order.", "The formation energy is relative to hcp Y (ferromagnetic in r²SCAN, unlike the real metal; the moments lower that metal by about 40 meV per Y atom), fcc Au and hcp Zn.", "Our list of phases has no other structure of this formula, so none was compared."], "values": {"formation_energy_eV_per_atom": -0.814, "energy_above_hull_meV_per_atom": 30, "cohesive_energy_eV_per_atom": 4.39, "band_gap_eV": 0.0, "states_at_fermi_level_per_eV_per_atom": 0.54, "unenhanced_sommerfeld_coefficient_mJ_per_K2_per_mol_of_atoms": 1.28, "density_g_per_cm3": 9.39, "volume_Å3_per_atom": 22.95, "magnetic_order": "none", "formation_energy_with_spin_orbit_eV_per_atom": -0.836, "band_gap_with_spin_orbit_eV": 0.0, "states_at_fermi_level_with_spin_orbit_per_eV_per_atom": 0.55, "dimensions_of_bonding": 3, "is_polar": false, "nearest_neighbours_Å": {"Y–Au": 3.08, "Y–Zn": 3.09}, "neighbours": {"Y1": "8 Au at 3.11 Å and 6 Y (2 at 3.57 and 4 at 3.59 Å)", "Y2": "8 Au (4 at 3.10 and 4 at 3.13 Å) and 6 Y (1 at 3.56, 1 at 3.57 and 4 at 3.59 Å)", "Y3": "4 Au at 3.08 Å, 4 Zn at 3.09 Å and 6 Y (1 at 3.51, 1 at 3.56 and 4 at 3.59 Å)", "Au1": "8 Y (4 at 3.10 and 4 at 3.11 Å) and 6 Au (1 at 3.58, 4 at 3.59 and 1 at 3.60 Å)", "Au2": "8 Y (4 at 3.08 and 4 at 3.13 Å), 1 Zn at 3.49 Å and 5 Au (4 at 3.59 and 1 at 3.60 Å)", "Zn": "8 Y at 3.09 Å"}, "shortest_distances_of_other_pairs_Å": {"Zn–Zn": 3.59}, "lowest_mixture_of_other_formulas": [{"formula": "YAu", "space_group": "Cmcm", "share_of_atoms": 0.7, "formation_energy_eV_per_atom": -0.957, "structure_is_from": "the Materials Project"}, {"formula": "Y2Au", "space_group": "Pnma", "share_of_atoms": 0.15, "formation_energy_eV_per_atom": -0.709, "structure_is_from": "the Materials Project"}, {"formula": "YZn2", "space_group": "Imma", "share_of_atoms": 0.15, "formation_energy_eV_per_atom": -0.453, "structure_is_by_analogy": true}], "energy_above_that_mixture_meV_per_atom": 30}, "structure": {"cell": {"a": 3.594, "c": 17.764}, "sites": [["Y", "1a", 0, 0, 0], ["Y", "2g", 0, 0, 0.2008], ["Y", "2g", 0, 0, 0.4011], ["Au", "2h", 0.5, 0.5, 0.1008], ["Au", "2h", 0.5, 0.5, 0.3036], ["Zn", "1d", 0.5, 0.5, 0.5]], "relaxed_in": "r²SCAN", "before_relaxation": {"source": "a calculated one from the Alexandria database", "space_group": "P4/mmm", "cell": {"a": 3.594, "c": 18.079}, "sites": [["Y", "1a", 0, 0, 0], ["Y", "2g", 0, 0, 0.2018], ["Y", "2g", 0, 0, 0.4018], ["Au", "2h", 0.5, 0.5, 0.1005], ["Au", "2h", 0.5, 0.5, 0.3038], ["Zn", "1d", 0.5, 0.5, 0.5]]}}, "notes_on_the_results": {"notes": ["No lower state came from starting with parallel or opposed spins."]}, "run_times": {"relaxation_and_ground_state": ["The learned potential PET-MAD, first guess at the structure, which DFT may not use (10 atoms): 11 s on 4 vCPUs (AMD EPYC).", "Our DFT code, r²SCAN single point, 12 runs (10 atoms): from 9 s (144 k-points, light settings) to 24 s (144 k-points, spin-polarised, light settings) on 4 vCPUs (AMD EPYC), summing to 3.4 min.", "Our DFT code, r²SCAN single point, 2 runs (20 atoms, spin-polarised, light settings): 12 s (81 k-points) and 12 s (72 k-points) on 16 vCPUs (AMD EPYC).", "Our DFT code, r²SCAN relaxation, 2 runs (10 atoms, 4 steps): 6 s (256 k-points) and 14 s (392 k-points) on 16 vCPUs (AMD EPYC).", "Our DFT code, r²SCAN single point with band energies (10 atoms, 256 k-points, bands at 124 k-points): 11 s on 16 vCPUs (AMD EPYC).", "Our DFT code, r²SCAN single point with density of states (10 atoms, 98 k-points, 784-point k-mesh for the density of states): 23 s on 4 vCPUs (AMD EPYC).", "Our DFT code, r²SCAN+SOC single point with density of states (10 atoms, 98 k-points, 784-point k-mesh for the density of states): 24 s on 16 vCPUs (AMD EPYC).", "Together these used 37 vCPU-minutes."]}}